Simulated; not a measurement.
{"formula": "Ba6Zn5Ga", "space_group": "Cmmm", "property": "Bader charges", "method": {"name": "r²SCAN, with Bader's analysis of the density", "program": "our DFT code", "known_error": "In our tests on over 100 crystals, our DFT code's and VASP's mean charges of an element differed by 0.01 e in the median, and by about 0.3 e at most, in perchlorates, where our DFT code's match a calculation with all the electrons."}, "notes": ["Sites are numbered by element in the order of the structure's list, and are given only where an element's atoms differ by 0.05 e or more.", "A Bader charge is not an oxidation state: in a salt it's usually smaller, and in an alloy it also counts how the atoms share the space.", "Our own script averages the atoms' charges, and gives any maximum of the density on a bond between two like atoms of a non-metal or metalloid to those atoms.", "Electrons between the atoms, as in an electride, count as an atom's unless the density has a maximum there."], "values": {"mean_charges_e": {"Ba": 1.05, "Zn": -1.0, "Ga": -1.3}, "charges_of_unlike_sites_e": {"Zn1": -0.97, "Zn2": -1.03, "Zn3": -0.99}, "mean_basin_volumes_Å3": {"Ba": 31.1, "Zn": 36.2, "Ga": 39.6}}, "structure": {"cell": {"a": 5.758, "b": 17.272, "c": 8.189}, "sites": [["Ba", "4k", 0, 0, 0.2502], ["Ba", "8n", 0, 0.3338, 0.2513], ["Zn", "2b", 0.5, 0, 0], ["Zn", "4i", 0, 0.1674, 0], ["Zn", "4j", 0, 0.164, 0.5], ["Ga", "2c", 0.5, 0, 0.5]], "relaxed_in": "r²SCAN", "starting_structure": "a calculated one from the Alexandria database"}, "ground_state": {"method": "r²SCAN", "program": "our DFT code", "energy_above_hull_meV_per_atom": 43, "magnetic_order": "none"}, "run_times": {"this_property": ["Our DFT code, r²SCAN single point with Bader charges (12 atoms, 216 k-points): 16 s on 16 vCPUs (AMD EPYC)."]}}